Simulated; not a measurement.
{"formula": "Ag2RhF6", "space_group": "P2_1/c", "property": "orbital make-up of the electronic states", "method": {"name": "r²SCAN, with Löwdin's projections of the states", "program": "our DFT code", "known_error": "In our tests on 61 crystals, our DFT code and VASP agreed within 0.05 eV on a centre and 1 point on a share nine times in ten, but another choice of orbitals often changes a share by 10 to 60% of itself, and typically moves a centre by 0.1 eV, or by 0.3 for an early metal's d and 0.7 for a metal's p."}, "notes": ["Our DFT code projects the states on free atoms' orbitals, made orthogonal by Löwdin's method, and our own script averages over energy, so counts and shares are approximate.", "A shell's centre is the mean energy of the middle 80% of its filled states, over all its element's atoms, and its marks are the means around their 10% and 90% points. Its count includes its share of the bonds, so a formally empty shell has one too.", "What a shell has below the lowest energy that is counted, as in the 2s bands of N, O and F, is left out, so its count can be short.", "Energies are from the Fermi level, and states are counted down to −12 eV. A shell may have gaps between its marks, so its centre is a mean and needn't be a level. Weight in a distant band can pull a mark far out, and the centre too.", "Densities of states are of both spins, and are converged to about 5%, except beside narrow peaks and in dips. Those at the Fermi level are averaged over about 0.1 eV, so beside a steep edge they take in its tail.", "The rest of the states lies in shells that aren't named, such as most elements' outer s, or in no orbital, as between the atoms. Most metals' empty p shells aren't projected on, so their neighbours' counts and shares take in part of that weight.", "The remaining notes are on the crystal's structure and ground state.", "Without a U, r²SCAN can turn an insulating oxide or halide with moments into a metal.", "r²SCAN can give a metal moments that are too large, or that the real one lacks, and can choose the wrong order."], "caution": "The crystal's structure or ground state is in some doubt; see the notes after the results.", "structure": {"cell": {"a": 5.913, "b": 5.642, "c": 9.952, "beta": 121.71}, "sites": [["Ag", "4e", 0.3147, 0.0557, 0.7894], ["Rh", "2a", 0, 0, 0], ["F", "4e", 0.0285, 0.1275, 0.1892], ["F", "4e", 0.2984, 0.1899, 0.034], ["F", "4e", 0.2675, 0.7405, 0.6241]], "relaxed_in": "r²SCAN", "starting_structure": "a calculated one from the Alexandria database"}, "values": {"filled_shells": {"Ag 4d": {"electrons_per_atom": 9.8, "centre_eV": -1.28, "lower_mark_eV": -3.1, "upper_mark_eV": -0.6}, "Rh 4d": {"electrons_per_atom": 6.8, "centre_eV": -2.81, "lower_mark_eV": -6.5, "upper_mark_eV": -0.2}, "F 2p": {"electrons_per_atom": 5.6, "centre_eV": -4.39, "lower_mark_eV": -6.1, "upper_mark_eV": -2.0}}, "states_at_the_fermi_level_per_eV_per_atom": 0.45, "mean_states_per_eV_per_atom_in_ranges_from_the_fermi_level": {"−1.5 to 0 eV": 1.61, "−0.3 to 0 eV": 0.91, "0 to 0.3 eV": 0.37, "0 to 1.5 eV": 0.074}, "shares_at_the_fermi_level_percent": {"Rh 4d": 41, "Ag 4d": 29, "F 2p": 28, "the rest": 2}, "states_at_the_fermi_level_per_eV_per_atom_of_its_element": {"Ag 4d": 0.59, "Rh 4d": 1.66, "F 2p": 0.19}}, "ground_state": {"method": "r²SCAN", "program": "our DFT code", "energy_above_hull_meV_per_atom": 13, "magnetic_order": "ferromagnetic"}, "notes_on_the_results": {"notes": ["Within 1.5 eV of the Fermi level the density of states, per eV and atom and averaged over about 0.1 eV, is highest (3.37) at −1.45 eV. It stays above half of that from −1.63 to −1.12 eV, which reaches beyond those 1.5 eV. Within 1.5 eV of the Fermi level it is lowest (0.000) at +1.40 eV.", "The remaining notes are on the crystal's structure and ground state.", "The crystal's relaxation moved far from the starting structure.", "Started from a learned potential's guess instead, DFT relaxes the crystal into another form, with space group P2_1/c and 14.93 Å³ per atom, which is 5 meV per atom lower.", "The crystal lies 13 meV per atom above another structure of this formula, one from OQMD in space group P4_2/mnm.", "The ground state leaves out spin–orbit coupling, which is strong on Rh, and can change or remove the moments, and with them the order and any gap."]}, "run_times": {"this_property": ["Our DFT code, r²SCAN single point with density of states (18 atoms, 210 k-points, 1,056-point k-mesh for the density of states, spin-polarised): 2.6 min on 16 vCPUs (AMD EPYC)."]}}